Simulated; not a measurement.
{"formula": "RbAgInF6", "space_group": "C2", "property": "magnetic ordering temperature, exchange couplings and magnons", "method": {"name": "r²SCAN fit to collinear orders' energies, with a classical Monte Carlo", "program": "The DFT code and UppASD 6.0.2", "known_error": "Our tests had too few crystals with such spins to give its error."}, "notes": ["These values belong to the calculated collinear order, which may well not be the real one, and another order would have others.", "The couplings are from the energies of collinear orders, with the relaxed crystal held. 20 runs were made, in cells of up to 36 atoms. The k-meshes have 16 to 36 points.", "The model leaves out anisotropy, which can hold a collinear order against a small gain.", "The Curie–Weiss temperature is much rougher than an ordering temperature, and can have the wrong sign where couplings compete.", "A coupling's neighbours are the number of such pairs that an atom of its first site has, on average.", "With the same couplings, quantum spins S would have mean-field and Curie–Weiss temperatures (S + 1)/S times as large as these classical ones.", "The remaining notes are on the crystal's structure and ground state.", "r²SCAN can choose the wrong magnetic order, or give one to a crystal that really has none."], "caution": "Some of these results are doubtful; see the notes after them.", "structure": {"cell": {"a": 5.975, "b": 9.748, "c": 5.936, "beta": 92.03}, "sites": [["Rb", "2a", 0, 0, 0], ["Ag", "2b", 0, 0.6747, 0.5], ["In", "2b", 0, 0.336, 0.5], ["F", "4c", 0.1312, 0.5054, 0.6857], ["F", "4c", 0.1574, 0.2049, 0.7199], ["F", "4c", 0.1967, 0.8259, 0.6751]], "relaxed_in": "r²SCAN", "starting_structure": "a calculated one from the Alexandria database"}, "values": {"curie_temperature_K": null, "mean_field_temperature_K": null, "curie_weiss_temperature_K": 1.3, "model_keeps_the_order": false, "magnon_bandwidth_meV": null, "mean_spins_with_what_they_induce_μB": {"Ag": 1.0}, "chief_couplings": [{"pair": "Ag–Ag", "distance_Å": 5.72, "neighbours": 4, "J_meV": 0.07}, {"pair": "Ag–Ag", "distance_Å": 5.94, "neighbours": 2, "J_meV": 0.0}, {"pair": "Ag–Ag", "distance_Å": 5.97, "neighbours": 2, "J_meV": 0.04}, {"pair": "Ag–Ag", "distance_Å": 8.27, "neighbours": 2, "J_meV": -0.01}]}, "ground_state": {"method": "r²SCAN", "program": "dft", "energy_above_hull_meV_per_atom": 61, "magnetic_order": "ferromagnetic", "kind_of_order_is_decided_in_this_method": false}, "notes_on_the_results": {"notes": ["They are fitted to E = −Σ J e·e over pairs of unit vectors, so a positive J favours parallel spins. There are 7 couplings, out to 8.6 Å, which take in those of longer bonds. Of the couplings, 3 are too small to tell from none, and taken as none. The fit misses the energies by 0.00 meV per spin, where those energies span 0.28 meV per spin. Divalent silver is like divalent copper, for which KCuF₃ came out over four times too warm, and it has hardly been tested here.", "All of one atom's couplings add up to: Ag +0.34 meV.", "Cooled in UppASD, the model ends in another collinear order, 0.02 meV per spin below this order. That gain is 9.8% of the cooled state's energy. In that state the Ag–Ag pairs at 5.94 Å that are parallel in this order have a mean cosine of −1.00, and the Ag–Ag pairs at 8.27 Å that are parallel in this order have a mean cosine of −1.00.", "In a classical Monte Carlo (UppASD) the cooled state orders at 0.93 K, against 1.4 K in mean field. Since that state isn't the collinear order that was calculated, neither of its temperatures is given as a value.", "The remaining notes are on the crystal's structure and ground state.", "The magnetic order is undecided, since the lowest states are too close to rank with confidence.", "Without a U, the gap in r²SCAN of a compound with moments on an open d shell can be several times too narrow."]}, "run_times": {"this_property": ["r²SCAN single point, 6 runs (18 atoms, spin-polarised): from 32 s (32 k-points) to 53 s (36 k-points) on 4 vCPUs (Intel Xeon), summing to 3.9 min.", "r²SCAN single point, 14 runs (spin-polarised): from 15 s (18 atoms, 32 k-points) to 57 s (36 atoms, 18 k-points) on 16 vCPUs (Intel Xeon), summing to 6.1 min.", "UppASD, classical Heisenberg Monte Carlo temperature scan with the model's ground state (1 spin and 5 couplings per cell, supercells of some thousands of spins): 29 s on 16 vCPUs (AMD EPYC).", "Together these used 2.0 vCPU-hours."]}}